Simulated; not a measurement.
{"formula": "YBiNi2O6", "space_group": "R3", "property": "surface energy and band edges", "of": {"face": "(0 0 0 1)", "terminations": ["Y, with 3 O at 0.76 Å beneath it as cut", "Ni, with 3 O at 1.00 Å and Bi at 1.85 Å beneath it as cut"]}, "method": {"name": "r²SCAN+U (U = 2.4 eV on Ni) on a slab", "program": "dft"}, "notes": ["The cut breaks 12.0 Ni–O (2.14 Å) and 12.0 Y–O (2.36 Å) bonds per nm², for the two new faces together.", "The slab's two sides differ, so its energy and stress are their means, and any pair of numbers is in the order of the terminations.", "With a U, the d or f electrons at a face may have several states, and no other was sought.", "The slab is bare and stoichiometric. A learned potential (PET-OMat) chose its cut.", "The values leave out spin–orbit coupling.", "The remaining notes are on the crystal's structure and ground state.", "In our tests on oxides of divalent Mn or Ni, the gap in r²SCAN with a U was mostly too narrow, by up to 1.8 eV.", "r²SCAN+U can choose the wrong magnetic order, or give one to a crystal that really has none."], "caution": "Some of these results are doubtful; see the notes after them.", "structure": {"cell": {"a": 5.374, "c": 14.348}, "sites": [["Y", "3a", 0, 0, 0], ["Bi", "3a", 0, 0, 0.4895], ["Ni", "3a", 0, 0, 0.2853], ["Ni", "3a", 0, 0, 0.7881], ["O", "9b", 0.0151, 0.3148, 0.8824], ["O", "9b", 0.0247, 0.6285, 0.0532]], "relaxed_in": "r²SCAN+U (U = 2.4 eV on Ni)", "starting_structure": "a calculated one from the Alexandria database", "slab": {"atoms": 50, "thickness_A": 23.9, "surface_cell": {"a": 5.37, "b": 5.37, "gamma": 120.0}}}, "values": {"mean_surface_energy_J_per_m2": null, "ionisation_energy_eV": null, "electron_affinity_eV": null}, "ground_state": {"method": "r²SCAN+U", "program": "dft", "energy_above_hull_meV_per_atom": 28, "magnetic_order": "ferrimagnetic"}, "notes_on_the_results": {"notes": ["Those differ slightly, which adds to the error of any difference between the runs, and can by itself fail a check.", "As cut, the slab has an electric field inside, from a polar cut or from charge that passes between its sides, and it wasn't relaxed. Another termination of this face needn't have one. Such a field tilts a slab's levels, and makes its energy depend on its thickness. So its figures are unreliable, and none is given as a value.", "The remaining notes are on the crystal's structure and ground state.", "Its opposed Ni moments are equal, as in an antiferromagnet, and it counts as ferrimagnetic only because no symmetry relates their sites."], "on_the_method": {"known_error": "None applies, since it gives no value."}}, "run_times": {"this_property": ["The learned potential PET-OMat, first guess at the structure, which DFT may not use (10 atoms): 11 s on 4 vCPUs (AMD EPYC).", "The learned potential PET-OMat, screening and relaxations of candidate slabs, 4 runs (at most 96 atoms): from 89 s (1 face) to 4.8 min (14 faces) on 16 vCPUs (AMD EPYC), summing to 12 min.", "r²SCAN+U single point, 2 runs (50 atoms, spin-polarised, cell with vacuum): 2.1 min (16 k-points) and 12 min (121 k-points) on 16 vCPUs.", "r²SCAN+U single point, 5 runs (spin-polarised): from 20 s (10 atoms, 96 k-points) to 50 s (20 atoms, 48 k-points) on 4 vCPUs (AMD EPYC), summing to 2.6 min.", "r²SCAN+U single point, 23 runs (spin-polarised): from 15 s (20 atoms, 56 k-points) to 8.1 min (60 atoms, 77 k-points, cell with vacuum) on 16 vCPUs (AMD EPYC), summing to 68 min.", "r²SCAN+U single point, 3 runs (spin-polarised, cell with vacuum): from 13 min (100 atoms, 60 k-points) to 19 min (120 atoms, 44 k-points) on 32 vCPUs (AMD EPYC), summing to 46 min.", "r²SCAN+U relaxation in a fixed cell, 5 runs (spin-polarised, cell with vacuum): from 44 s (30 atoms, 9 k-points, 7 steps) to 12 min (100 atoms, 15 k-points, 11 steps) on 16 vCPUs (AMD EPYC), summing to 24 min.", "r²SCAN+U single point with band energies, 2 runs (spin-polarised, cell with vacuum): 7.6 min (50 atoms, 110 k-points, bands at 38 k-points) and 9.8 min (100 atoms, 18 k-points, bands at 22 k-points) on 16 vCPUs (AMD EPYC).", "r²SCAN+U single point with band energies (10 atoms, 4×4×4 k-mesh, bands at 1 k-point, spin-polarised): 8 s on 4 vCPUs (AMD EPYC).", "HSE06 single point (10 atoms, 4×4×4 k-mesh, spin-polarised): 26 s on 16 vCPUs (AMD EPYC).", "HSE06 single point, 2 runs (spin-polarised, cell with vacuum): 3.6 min (30 atoms, 16 k-points) and 6.2 min (60 atoms, 6 k-points) on 16 vCPUs (AMD EPYC).", "Together these used 63 vCPU-hours.", "These runs were for 7 cuts of its faces together."]}}